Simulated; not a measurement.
{"formula": "NaCa2Si3O8(OH)", "space_group": "P-1", "property": "point defect", "of": {"defect": "Li on Ca's site", "site": ["Ca", "2i", 0.3588, 0.4159, 0.1528]}, "method": {"name": "r²SCAN supercell at one k-point, searched from several starting structures in PBEsol, corrected for its size, and set against HSE06's band edges", "program": "VASP 6.6.1, with our DFT code for the band edges and the permittivity, and pydefect 0.10.1 for the correction", "known_error": "Twenty-four acceptors' levels were 0.26 eV from measured ones on average, and mostly too deep, and localised holes were up to 0.8 eV too deep; formation energies were 0.5 eV off for Schottky and Frenkel pairs, nearly all in halides, and a like calculation of neutral oxygen vacancies was 0.8 eV off."}, "notes": ["The remaining notes are on the crystal's structure and ground state.", "The gap in r²SCAN is typically 20 to 30% too narrow, by our tests."], "caution": "Some of these results are doubtful; see the notes after them.", "structure": {"cell": {"a": 7.027, "b": 7.033, "c": 7.971, "alpha": 102.44, "beta": 95.27, "gamma": 90.71}, "sites": [["Na", "2i", 0.1579, 0.2444, 0.4459], ["Ca", "2i", 0.3572, 0.9049, 0.1441], ["Ca", "2i", 0.3588, 0.4159, 0.1528], ["H", "2i", 0.032, 0.1354, 0.1639], ["Si", "2i", 0.1536, 0.5466, 0.784], ["Si", "2i", 0.1637, 0.0989, 0.7797], ["Si", "2i", 0.3552, 0.7645, 0.5486], ["O", "2i", 0.0405, 0.9946, 0.1858], ["O", "2i", 0.0431, 0.3464, 0.1808], ["O", "2i", 0.1137, 0.3085, 0.7346], ["O", "2i", 0.2256, 0.5895, 0.6022], ["O", "2i", 0.2263, 0.9644, 0.5986], ["O", "2i", 0.3224, 0.6038, 0.9388], ["O", "2i", 0.3267, 0.1125, 0.936], ["O", "2i", 0.3746, 0.7132, 0.3458], ["O", "2i", 0.4461, 0.2028, 0.3296]], "relaxed_in": "r²SCAN", "starting_structure": "a measured one from the Crystallography Open Database"}, "values": {"host_band_gap_eV": 6.76, "stable_charges": [0, -1], "further_charges_may_be_stable": true, "transition_levels": [{"charges": "0/-1", "above_valence_band_eV": 2.14, "below_conduction_band_eV": 4.62, "kind": "hole localised at the defect"}], "formation_energy_with_fermi_level_at_valence_band_top_eV": {"0": 1.55, "-1": 3.69}, "formation_energy_with_fermi_level_in_mid_gap_eV": 0.31, "growth_for_these_energies": {"favours_the_defect": "most", "chemical_potentials_from_elements_at_0_K_eV": {"Li": -3.12, "Ca": -6.36}, "in_equilibrium_with": ["O₂ gas at 1000 K and 1 bar", "solid Na₂Si₂O₅ from the Materials Project", "solid Li₂Si₂O₅ from the Materials Project", "solid NaLiSi₂O₅·2H₂O from the Materials Project"]}, "unpaired_electrons": {"0": 1, "-1": 0}, "capture_of_a_carrier": {"charge_before": 0, "captures": "electron", "zero_phonon_line_eV": 4.62, "relaxation_energy_eV": 1.43, "mean_phonon_energy_meV": 83, "huang_rhys_factor": 17.3, "classical_barrier_to_nonradiative_capture_eV": 1.77, "emission_peak_if_radiative_eV": 3.19, "emission_width_at_300_K_eV": 0.84}}, "ground_state": {"method": "r²SCAN", "program": "our DFT code", "energy_above_hull_meV_per_atom": 0, "magnetic_order": "none"}, "notes_on_the_results": {"notes": ["Charges from +3 to −1 were calculated, in a supercell of 96 atoms whose images lie 10.0 Å apart. There, at one mean-value k-point, away from Γ, VASP relaxed 16 defect structures with PBEsol, and then, with r²SCAN, the best at each charge that the defect held. A relaxation stops, often at its first step in the second functional, once it is predicted to gain under 4 meV more in the first or 8 meV in the second, and that gain is counted. One that runs out of steps may have up to 50 meV left. The size correction (after Kumagai and Oba) uses a static permittivity of 5.9 to 8.0 by axis. Of two sites it is on the one that is lowest at a charge of −1, by 0.05 eV in PBEsol. Its other charges were started only there, and on another site its levels may differ.", "Aligned by the mean electrostatic potential, HSE06's valence-band top lies 0.81 eV below r²SCAN's, and its conduction-band bottom 0.28 eV above r²SCAN's, whose gap is 5.66 eV with the supercell's settings. Unless it is said below, a deep level stays put while those edges move, so its depth changes by that edge's shift.", "At the level (0/−1) the hole is localised on a single O (one with 1 Ca, 1 Li and 1 Si neighbours). Its energy is taken from the orbital that it empties, in the distorted cell with that orbital filled, since r²SCAN would spread it out, and moves with the valence-band top from r²SCAN to HSE06. It isn't known whether the defect can turn positive, since no starting structure put a second hole into the first one's distortion.", "At a charge of −1, it has 3 O at 2.01 to 2.13 Å, where Ca had 6 O at 2.31 to 2.43 Å (of which 3 O are now 2.61 to 2.82 Å away), and lies 0.4 Å off the site. At a charge of 0 the defect has the localised hole. 85% of its orbital is on one O, with 10% on another O nearby. The first O's bond to Si, of 1.59 Å, lengthens by 0.07 Å, its bond to Li, of 2.01 Å, lengthens by 0.76 Å, and its bond to Ca, of 2.28 Å, lengthens by 0.18 Å. The O moves 0.30 Å relative to those neighbours.", "At a charge of 0 the defect can capture an electron from the conduction-band bottom, which frees 4.62 eV. The atoms then move, by 2.9 amu^½ Å in mass-weighted distance, and give 1.43 eV to phonons, so the emission peaks at 3.19 eV. Of that relaxation, 0.39 eV is the correction for the cell's size, mostly for the ions' polarisation beyond it. The motion and its forces are only those within the cell. By the forces that set off that motion, the phonons' mean energy is 83 meV, and so the Huang–Rhys factor is 17. That makes the band 0.81 eV wide at half its height in the cold, and 0.84 eV at 300 K. The two states' parabolas cross 1.8 eV up, which is the classical barrier to capture without light. Any error in HSE06's gap passes into these energies. Stiff modes rule the phonons' mean energy, so the Huang–Rhys factor is a lower bound. In our tests in GaN, this method's emission peaks were 0.15 to 0.9 eV too low.", "By this method a hole also traps itself in the perfect crystal, by 1.15 eV, so no more than the rest of its depth binds it to the defect.", "With the Fermi level at the valence-band top, the formation energy is 2.78 eV at a charge of +1. By these runs that charge is never stable, and in a larger cell the defect may not keep it.", "H₂ and O₂ are taken as no richer than at 1000 K and 1 bar, and all else is at 0 K. With the Fermi level less than 3.07 eV below the conduction-band bottom its energy is below zero, so it would form until it had pushed the Fermi level back.", "Only the nearest neighbours are listed, so longer bonds may be left out. HSE06 often makes so wide a gap too narrow, by a few tenths of an eV or, in the widest, by over 2 eV, so levels may lie further from one edge or both than is given, and one just inside the true gap may be missed. The edges' error also passes into the formation energies of charged states, and of those with a shallow or localised carrier."]}, "run_times": {"this_property": ["Our DFT code, r²SCAN single point (32 atoms, 24 k-points): 13 s on 4 vCPUs (Intel Xeon 6975P-C).", "Our DFT code, HSE06 single point with band energies (32 atoms, 18 k-points, bands at 3 k-points): 2.7 min on 16 vCPUs (AMD EPYC).", "Our DFT code, r²SCAN single point with band energies (32 atoms, 48 k-points, bands at 4 k-points): 10 s on 16 vCPUs (AMD EPYC).", "Our DFT code, r²SCAN DFPT Γ-point phonons, permittivity and Born charges with their ground state (32 atoms, 24 k-points, further k-points of its own for the field's response): 69 s on 16 vCPUs (AMD EPYC).", "pydefect, finite-size charge corrections, 24 runs: 2 to 4 s each on 4 vCPUs (AMD EPYC), summing to 59 s.", "Its runs, timed or not, include those on the perfect crystal, and any on an element, but not those behind its hull of competing phases."]}}